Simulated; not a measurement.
{"formula": "VMo2Te6", "space_group": "C2/m", "property": "electric field gradients and quadrupole couplings", "method": {"name": "r²SCAN+rVV10", "program": "dft", "known_error": "In our tests on 74 crystals, none a known magnet or with a U, 83 quadrupole couplings lay typically 10% from the measured ones, but small ones can be far off, and in four salts with nearly degenerate d orbitals Fe's Mössbauer splittings were mostly 1.6 to 3 times too large."}, "notes": ["The gradients are for atoms at rest. Vzz is the tensor's principal value of largest size. A coupling is the size of eQVzz/h, for the isotope's tabulated quadrupole moment Q (Stone, IAEA, INDC(NDS)-0833, 2021). A site's number counts its element's sites in the structure's order.", "Spin–orbit coupling is left out, which can move the gradients at and beside Te. In our tests it moved some heavy elements' by next to nothing, and Bi's in Bi₂Se₃ by over half.", "The gradients are those of the magnetic state, whose order, uneven filling of the orbitals or slight distortion can give a site a gradient or an asymmetry that the structure's symmetry forbids. Where it makes a site's atoms differ, the largest is given. An NQR line leaves out the hyperfine field of that order, which would split it.", "The remaining notes are on the crystal's structure and ground state.", "r²SCAN+rVV10 can give a metal moments that are too large, or that the real one lacks, and can choose the wrong order."], "caution": "Some of these results are doubtful; see the notes after them.", "structure": {"cell": {"a": 17.554, "b": 3.441, "c": 8.172, "beta": 107.07}, "sites": [["V", "2a", 0, 0, 0], ["Mo", "4i", 0.3105, 0, 0.6098], ["Te", "4i", 0.1571, 0, 0.6128], ["Te", "4i", 0.1654, 0, 0.1074], ["Te", "4i", 0.482, 0, 0.7356]], "relaxed_in": "r²SCAN+rVV10", "starting_structure": "a calculated one from the Alexandria database"}, "values": {"sites": {"V": {"Vzz_1e21_V_per_m2": -3.13, "asymmetry": 0.99, "isotope": "51V", "quadrupole_coupling_size_MHz": 3.93, "highest_NQR_line_MHz": 0.755}, "Mo": {"Vzz_1e21_V_per_m2": -6.95, "asymmetry": 0.89, "isotope": "95Mo", "quadrupole_coupling_size_MHz": 3.7, "highest_NQR_line_MHz": 0.995}, "Te1": {"Vzz_1e21_V_per_m2": -19.8, "asymmetry": 0.71}, "Te2": {"Vzz_1e21_V_per_m2": 36.6, "asymmetry": 0.64}, "Te3": {"Vzz_1e21_V_per_m2": -21.2, "asymmetry": 0.66}}}, "ground_state": {"method": "r²SCAN+rVV10", "program": "dft", "energy_above_hull_meV_per_atom": 81, "magnetic_order": "antiferromagnetic"}, "notes_on_the_results": {"notes": ["At V, a coarser mesh of k-points changes the gradient by 5%.", "By Löwdin's projections, V's d orbitals hold 3.86 electrons, and dxy + dx²−y² − (dxz + dyz)/2 − dz² is −0.13, with z along the axis of Vzz. These counts move charge from anions to cations, so they compare only between sites with like neighbours, and to about 0.03 electron. A positive imbalance makes Vzz more positive, but uneven p orbitals, which aren't counted, often outweigh it.", "At Mo, Te1, Te2 and Te3, a coarser mesh of k-points may change the gradient by up to a quarter, or by 0.04 × 10²¹ V/m² where it is small.", "Where the asymmetry is near 1, Vzz's sign and axis say little."]}, "run_times": {"this_property": ["r²SCAN+rVV10 single point with electric field gradients, 2 runs (18 atoms, spin-polarised): 2.2 min (192 k-points) and 3.9 min (420 k-points) on 16 vCPUs (AMD EPYC).", "r²SCAN+rVV10 single point (18 atoms, 200 k-points, spin-polarised): 3.2 min on 16 vCPUs (AMD EPYC).", "Together these used 2.5 vCPU-hours."]}}